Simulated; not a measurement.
{"series": "the step X–H + H′₂ → X–H′ + HH′ (X is the site's own atom), at the dangling bonds in a stack of Si₂N₂O on Si(001)", "what_changes": "the site", "about": "These values are gathered from the members' own records, and the series may have further members that aren't given here. A pair of members is compared in the methods that have both. The methods disagree on it if two put it in opposite orders, each by more than any stated margin, and it's otherwise too close to tell if one is within that margin. Signs are counted likewise. A percentage is null where the mean size is within the margin. Agreement between methods doesn't show that they're right.", "quantities": [{"quantity": "the barrier from the start, in eV", "methods_and_checks": ["Plane-wave PAW DFT, with waves that fade out about a cutoff of 510 eV and end at 561, the one k-point (¼, ¼, ¼) and 0.01 eV of Gaussian smearing. A learned potential proposed each route, and r²SCAN and HSE06 each relaxed its ends and its elastic band, unless a member's note says otherwise. The other hybrids are single points on HSE06's path, and the other functionals on r²SCAN's. Each member has its own lowest route, so the partner atoms can differ, as well as what the series changes. A route has a start and an end. Each is this route's own local minimum, with the reactants or the products side by side, and their lowest form can lie well under it. Against 10 measured activation energies of H₂'s reaction with dangling bonds and of the H's loss, with zero-point terms, HSE06 was 0.35 eV off on average (16% of their size). That missed our marks, but beat predicting no change between like cases. The others' mean misses were: HISS 0.36 eV (17%), r²SCAN 0.39 eV (18%). At the Si and Ge of a channel, its barriers counted from H₂ in the gas were on average 0.33 eV too low (21%), and its energies to free an H atom 0.48 eV too high (18%). Some of the measured barriers count from H₂ dissolved in the oxide, which could move that first error by 0.1 eV (6%) either way. Those are all in Si, SiGe, SiC or SiO₂, and no other material's, passivant's or step's energy was checked."], "members": [{"member": "a dangling bond on N, backed by two Si, at H168, 4.7 Å into the amorphous Si₂N₂O from interface 2, Si(001) under Si₂N₂O", "HSE06": 2.75, "HISS": 2.96, "r²SCAN": 2.72, "r²SCAN+rVV10": 2.71, "RPBE": 2.6}, {"member": "a dangling bond on N, backed by two Si, at H170, 4.6 Å into the amorphous Si₂N₂O from interface 1, Si(001) under Si₂N₂O", "note": "In r²SCAN the path passes a well of at least 0.34 eV, so it is more than one step, and only one of its tops was climbed.", "HSE06": 1.69, "HISS": 1.9, "r²SCAN": 1.61, "r²SCAN+rVV10": 1.59, "RPBE": 1.54}, {"member": "a dangling bond on Si, backed by three Si (a centre of the Pb family), at H119, 0.8 Å into the Si from interface 1, Si(001) under Si₂N₂O", "HSE06": 2.41, "HISS": 2.62, "r²SCAN": 2.38, "r²SCAN+rVV10": 2.37, "RPBE": 2.28}, {"member": "a dangling bond on Si, backed by three Si, at H120, 1.0 Å into the Si from interface 2, Si(001) under Si₂N₂O", "HSE06": 1.89, "HISS": 2.05, "r²SCAN": 1.86, "r²SCAN+rVV10": 1.85, "RPBE": 1.7}, {"member": "a dangling bond on Si, backed by two N and one O, at H176, 3.4 Å into the amorphous Si₂N₂O from interface 2, Si(001) under Si₂N₂O", "HSE06": 2.41, "HISS": 2.61, "r²SCAN": 2.34, "r²SCAN+rVV10": 2.31, "RPBE": 2.28}, {"member": "a dangling bond on Si, backed by two N and one O, at H178, 3.5 Å into the amorphous Si₂N₂O from interface 1, Si(001) under Si₂N₂O", "HSE06": 2.01, "HISS": 2.18, "r²SCAN": 1.94, "r²SCAN+rVV10": 1.92, "RPBE": 1.88}], "agreement": {"margin": 0.05, "all methods": {"on_each_member's_sign": {"agree": 6, "disagree": 0}, "on_each_pair's_order": {"agree": 14, "disagree": 0, "too_close_to_tell": 1}}, "HISS against HSE06": {"on_each_member's_sign": {"agree": 6, "disagree": 0}, "on_each_pair's_order": {"agree": 14, "disagree": 0, "too_close_to_tell": 1}, "mean_difference": 0.193, "mean_absolute_difference_as_percent_of_the_mean_size": 8.8, "mean_absolute_difference_in_changes_between_members_as_percent_of_their_mean_size": 5.2}, "r²SCAN against HSE06": {"on_each_member's_sign": {"agree": 6, "disagree": 0}, "on_each_pair's_order": {"agree": 14, "disagree": 0, "too_close_to_tell": 1}, "mean_difference": -0.0517, "mean_absolute_difference_as_percent_of_the_mean_size": 2.4, "mean_absolute_difference_in_changes_between_members_as_percent_of_their_mean_size": 5.6}, "r²SCAN+rVV10 against HSE06": {"on_each_member's_sign": {"agree": 6, "disagree": 0}, "on_each_pair's_order": {"agree": 14, "disagree": 0, "too_close_to_tell": 1}, "mean_difference": -0.0683, "mean_absolute_difference_as_percent_of_the_mean_size": 3.1, "mean_absolute_difference_in_changes_between_members_as_percent_of_their_mean_size": 7.3}, "RPBE against HSE06": {"on_each_member's_sign": {"agree": 6, "disagree": 0}, "on_each_pair's_order": {"agree": 14, "disagree": 0, "too_close_to_tell": 1}, "mean_difference": -0.147, "mean_absolute_difference_as_percent_of_the_mean_size": 6.7, "mean_absolute_difference_in_changes_between_members_as_percent_of_their_mean_size": 5.2}}}, {"quantity": "the reverse barrier, in eV", "methods_and_checks": ["Plane-wave PAW DFT, with waves that fade out about a cutoff of 510 eV and end at 561, the one k-point (¼, ¼, ¼) and 0.01 eV of Gaussian smearing. A learned potential proposed each route, and r²SCAN and HSE06 each relaxed its ends and its elastic band, unless a member's note says otherwise. The other hybrids are single points on HSE06's path, and the other functionals on r²SCAN's. Each member has its own lowest route, so the partner atoms can differ, as well as what the series changes. A route has a start and an end. Each is this route's own local minimum, with the reactants or the products side by side, and their lowest form can lie well under it. Against 10 measured activation energies of H₂'s reaction with dangling bonds and of the H's loss, with zero-point terms, HSE06 was 0.35 eV off on average (16% of their size). That missed our marks, but beat predicting no change between like cases. The others' mean misses were: HISS 0.36 eV (17%), r²SCAN 0.39 eV (18%). At the Si and Ge of a channel, its barriers counted from H₂ in the gas were on average 0.33 eV too low (21%), and its energies to free an H atom 0.48 eV too high (18%). Some of the measured barriers count from H₂ dissolved in the oxide, which could move that first error by 0.1 eV (6%) either way. Those are all in Si, SiGe, SiC or SiO₂, and no other material's, passivant's or step's energy was checked."], "members": [{"member": "a dangling bond on N, backed by two Si, at H168, 4.7 Å into the amorphous Si₂N₂O from interface 2, Si(001) under Si₂N₂O", "HSE06": 2.75, "HISS": 2.96, "r²SCAN": 2.72, "r²SCAN+rVV10": 2.71, "RPBE": 2.6}, {"member": "a dangling bond on N, backed by two Si, at H170, 4.6 Å into the amorphous Si₂N₂O from interface 1, Si(001) under Si₂N₂O", "note": "In r²SCAN the path passes a well of at least 0.34 eV, so it is more than one step, and only one of its tops was climbed.", "HSE06": 1.69, "HISS": 1.9, "r²SCAN": 1.61, "r²SCAN+rVV10": 1.59, "RPBE": 1.54}, {"member": "a dangling bond on Si, backed by three Si (a centre of the Pb family), at H119, 0.8 Å into the Si from interface 1, Si(001) under Si₂N₂O", "HSE06": 2.51, "HISS": 2.74, "r²SCAN": 2.48, "r²SCAN+rVV10": 2.47, "RPBE": 2.32}, {"member": "a dangling bond on Si, backed by three Si, at H120, 1.0 Å into the Si from interface 2, Si(001) under Si₂N₂O", "HSE06": 1.89, "HISS": 2.05, "r²SCAN": 1.86, "r²SCAN+rVV10": 1.85, "RPBE": 1.7}, {"member": "a dangling bond on Si, backed by two N and one O, at H176, 3.4 Å into the amorphous Si₂N₂O from interface 2, Si(001) under Si₂N₂O", "HSE06": 2.41, "HISS": 2.61, "r²SCAN": 2.34, "r²SCAN+rVV10": 2.31, "RPBE": 2.28}, {"member": "a dangling bond on Si, backed by two N and one O, at H178, 3.5 Å into the amorphous Si₂N₂O from interface 1, Si(001) under Si₂N₂O", "HSE06": 2.58, "HISS": 2.74, "r²SCAN": 2.55, "r²SCAN+rVV10": 2.55, "RPBE": 2.51}], "agreement": {"margin": 0.05, "all methods": {"on_each_member's_sign": {"agree": 6, "disagree": 0}, "on_each_pair's_order": {"agree": 13, "disagree": 0, "too_close_to_tell": 2}}, "HISS against HSE06": {"on_each_member's_sign": {"agree": 6, "disagree": 0}, "on_each_pair's_order": {"agree": 14, "disagree": 0, "too_close_to_tell": 1}, "mean_difference": 0.195, "mean_absolute_difference_as_percent_of_the_mean_size": 8.5, "mean_absolute_difference_in_changes_between_members_as_percent_of_their_mean_size": 6.8}, "r²SCAN against HSE06": {"on_each_member's_sign": {"agree": 6, "disagree": 0}, "on_each_pair's_order": {"agree": 15, "disagree": 0}, "mean_difference": -0.045, "mean_absolute_difference_as_percent_of_the_mean_size": 2.0, "mean_absolute_difference_in_changes_between_members_as_percent_of_their_mean_size": 5.0}, "r²SCAN+rVV10 against HSE06": {"on_each_member's_sign": {"agree": 6, "disagree": 0}, "on_each_pair's_order": {"agree": 15, "disagree": 0}, "mean_difference": -0.0583, "mean_absolute_difference_as_percent_of_the_mean_size": 2.5, "mean_absolute_difference_in_changes_between_members_as_percent_of_their_mean_size": 7.1}, "RPBE against HSE06": {"on_each_member's_sign": {"agree": 6, "disagree": 0}, "on_each_pair's_order": {"agree": 14, "disagree": 0, "too_close_to_tell": 1}, "mean_difference": -0.147, "mean_absolute_difference_as_percent_of_the_mean_size": 6.4, "mean_absolute_difference_in_changes_between_members_as_percent_of_their_mean_size": 10.4}}}, {"quantity": "the reaction energy, in eV", "methods_and_checks": ["Plane-wave PAW DFT, with waves that fade out about a cutoff of 510 eV and end at 561, the one k-point (¼, ¼, ¼) and 0.01 eV of Gaussian smearing. A learned potential proposed each route, and r²SCAN and HSE06 each relaxed its ends and its elastic band, unless a member's note says otherwise. The other hybrids are single points on HSE06's path, and the other functionals on r²SCAN's. Each member has its own lowest route, so the partner atoms can differ, as well as what the series changes. A route has a start and an end. Each is this route's own local minimum, with the reactants or the products side by side, and their lowest form can lie well under it. Against 10 measured activation energies of H₂'s reaction with dangling bonds and of the H's loss, with zero-point terms, HSE06 was 0.35 eV off on average (16% of their size). That missed our marks, but beat predicting no change between like cases. The others' mean misses were: HISS 0.36 eV (17%), r²SCAN 0.39 eV (18%). At the Si and Ge of a channel, its barriers counted from H₂ in the gas were on average 0.33 eV too low (21%), and its energies to free an H atom 0.48 eV too high (18%). Some of the measured barriers count from H₂ dissolved in the oxide, which could move that first error by 0.1 eV (6%) either way. Those are all in Si, SiGe, SiC or SiO₂, and no other material's, passivant's or step's energy was checked."], "members": [{"member": "a dangling bond on N, backed by two Si, at H168, 4.7 Å into the amorphous Si₂N₂O from interface 2, Si(001) under Si₂N₂O", "HSE06": 0.0, "HISS": 0.0, "r²SCAN": 0.0, "r²SCAN+rVV10": 0.0, "RPBE": 0.0}, {"member": "a dangling bond on N, backed by two Si, at H170, 4.6 Å into the amorphous Si₂N₂O from interface 1, Si(001) under Si₂N₂O", "note": "In r²SCAN the path passes a well of at least 0.34 eV, so it is more than one step, and only one of its tops was climbed.", "HSE06": 0.0, "HISS": 0.0, "r²SCAN": 0.0, "r²SCAN+rVV10": 0.0, "RPBE": 0.0}, {"member": "a dangling bond on Si, backed by three Si (a centre of the Pb family), at H119, 0.8 Å into the Si from interface 1, Si(001) under Si₂N₂O", "HSE06": -0.11, "HISS": -0.12, "r²SCAN": -0.1, "r²SCAN+rVV10": -0.1, "RPBE": -0.04}, {"member": "a dangling bond on Si, backed by three Si, at H120, 1.0 Å into the Si from interface 2, Si(001) under Si₂N₂O", "HSE06": 0.0, "HISS": 0.0, "r²SCAN": 0.0, "r²SCAN+rVV10": 0.0, "RPBE": 0.0}, {"member": "a dangling bond on Si, backed by two N and one O, at H176, 3.4 Å into the amorphous Si₂N₂O from interface 2, Si(001) under Si₂N₂O", "HSE06": 0.0, "HISS": 0.0, "r²SCAN": 0.0, "r²SCAN+rVV10": 0.0, "RPBE": 0.0}, {"member": "a dangling bond on Si, backed by two N and one O, at H178, 3.5 Å into the amorphous Si₂N₂O from interface 1, Si(001) under Si₂N₂O", "HSE06": -0.58, "HISS": -0.56, "r²SCAN": -0.62, "r²SCAN+rVV10": -0.63, "RPBE": -0.63}], "agreement": {"margin": 0.05, "all methods": {"on_each_member's_sign": {"agree": 1, "disagree": 0, "too_close_to_tell": 5}, "on_each_pair's_order": {"agree": 5, "disagree": 0, "too_close_to_tell": 10}}, "HISS against HSE06": {"on_each_member's_sign": {"agree": 2, "disagree": 0, "too_close_to_tell": 4}, "on_each_pair's_order": {"agree": 9, "disagree": 0, "too_close_to_tell": 6}, "mean_difference": 0.00167, "mean_absolute_difference_as_percent_of_the_mean_size": 4.3, "mean_absolute_difference_in_changes_between_members_as_percent_of_their_mean_size": 4.6}, "r²SCAN against HSE06": {"on_each_member's_sign": {"agree": 2, "disagree": 0, "too_close_to_tell": 4}, "on_each_pair's_order": {"agree": 9, "disagree": 0, "too_close_to_tell": 6}, "mean_difference": -0.005, "mean_absolute_difference_as_percent_of_the_mean_size": 7.2, "mean_absolute_difference_in_changes_between_members_as_percent_of_their_mean_size": 7.7}, "r²SCAN+rVV10 against HSE06": {"on_each_member's_sign": {"agree": 2, "disagree": 0, "too_close_to_tell": 4}, "on_each_pair's_order": {"agree": 9, "disagree": 0, "too_close_to_tell": 6}, "mean_difference": -0.00667, "mean_absolute_difference_as_percent_of_the_mean_size": 8.7, "mean_absolute_difference_in_changes_between_members_as_percent_of_their_mean_size": 9.3}, "RPBE against HSE06": {"on_each_member's_sign": {"agree": 1, "disagree": 0, "too_close_to_tell": 5}, "on_each_pair's_order": {"agree": 5, "disagree": 0, "too_close_to_tell": 10}, "mean_difference": 0.00333, "mean_absolute_difference_as_percent_of_the_mean_size": 17.4, "mean_absolute_difference_in_changes_between_members_as_percent_of_their_mean_size": 18.6}}}, {"quantity": "the top's height over the separated reactants, with the site neutral, any molecule in the gas and any carrier at the band edge of Si, in eV", "methods_and_checks": ["Plane-wave PAW DFT, with waves that fade out about a cutoff of 510 eV and end at 561, the one k-point (¼, ¼, ¼) and 0.01 eV of Gaussian smearing. A learned potential proposed each route, and r²SCAN and HSE06 each relaxed its ends and its elastic band, unless a member's note says otherwise. The other hybrids are single points on HSE06's path, and the other functionals on r²SCAN's. Each member has its own lowest route, so the partner atoms can differ, as well as what the series changes. A route has a start and an end. Each is this route's own local minimum, with the reactants or the products side by side, and their lowest form can lie well under it. Against 10 measured activation energies of H₂'s reaction with dangling bonds and of the H's loss, with zero-point terms, HSE06 was 0.35 eV off on average (16% of their size). That missed our marks, but beat predicting no change between like cases. The others' mean misses were: HISS 0.36 eV (17%), r²SCAN 0.39 eV (18%). At the Si and Ge of a channel, its barriers counted from H₂ in the gas were on average 0.33 eV too low (21%), and its energies to free an H atom 0.48 eV too high (18%). Some of the measured barriers count from H₂ dissolved in the oxide, which could move that first error by 0.1 eV (6%) either way. Those are all in Si, SiGe, SiC or SiO₂, and no other material's, passivant's or step's energy was checked."], "members": [{"member": "a dangling bond on N, backed by two Si, at H168, 4.7 Å into the amorphous Si₂N₂O from interface 2, Si(001) under Si₂N₂O", "HSE06": 3.61, "HISS": 3.77, "r²SCAN": 3.52, "r²SCAN+rVV10": 3.4, "RPBE": 3.77}, {"member": "a dangling bond on N, backed by two Si, at H170, 4.6 Å into the amorphous Si₂N₂O from interface 1, Si(001) under Si₂N₂O", "note": "In r²SCAN the path passes a well of at least 0.34 eV, so it is more than one step, and only one of its tops was climbed.", "HSE06": 2.26, "HISS": 2.42, "r²SCAN": 2.11, "r²SCAN+rVV10": 1.98, "RPBE": 2.42}, {"member": "a dangling bond on Si, backed by three Si (a centre of the Pb family), at H119, 0.8 Å into the Si from interface 1, Si(001) under Si₂N₂O", "HSE06": 3.02, "HISS": 3.18, "r²SCAN": 2.94, "r²SCAN+rVV10": 2.83, "RPBE": 3.19}, {"member": "a dangling bond on Si, backed by three Si, at H120, 1.0 Å into the Si from interface 2, Si(001) under Si₂N₂O", "HSE06": 2.7, "HISS": 2.86, "r²SCAN": 2.66, "r²SCAN+rVV10": 2.54, "RPBE": 2.8}, {"member": "a dangling bond on Si, backed by two N and one O, at H176, 3.4 Å into the amorphous Si₂N₂O from interface 2, Si(001) under Si₂N₂O", "HSE06": 2.77, "HISS": 2.92, "r²SCAN": 2.64, "r²SCAN+rVV10": 2.51, "RPBE": 2.94}, {"member": "a dangling bond on Si, backed by two N and one O, at H178, 3.5 Å into the amorphous Si₂N₂O from interface 1, Si(001) under Si₂N₂O", "HSE06": 2.85, "HISS": 2.96, "r²SCAN": 2.73, "r²SCAN+rVV10": 2.62, "RPBE": 3.05}], "agreement": {"margin": 0.05, "all methods": {"on_each_member's_sign": {"agree": 6, "disagree": 0}, "on_each_pair's_order": {"agree": 13, "disagree": 0, "too_close_to_tell": 2}}, "HISS against HSE06": {"on_each_member's_sign": {"agree": 6, "disagree": 0}, "on_each_pair's_order": {"agree": 14, "disagree": 0, "too_close_to_tell": 1}, "mean_difference": 0.15, "mean_absolute_difference_as_percent_of_the_mean_size": 5.2, "mean_absolute_difference_in_changes_between_members_as_percent_of_their_mean_size": 3.6}, "r²SCAN against HSE06": {"on_each_member's_sign": {"agree": 6, "disagree": 0}, "on_each_pair's_order": {"agree": 14, "disagree": 0, "too_close_to_tell": 1}, "mean_difference": -0.102, "mean_absolute_difference_as_percent_of_the_mean_size": 3.5, "mean_absolute_difference_in_changes_between_members_as_percent_of_their_mean_size": 9.4}, "r²SCAN+rVV10 against HSE06": {"on_each_member's_sign": {"agree": 6, "disagree": 0}, "on_each_pair's_order": {"agree": 14, "disagree": 0, "too_close_to_tell": 1}, "mean_difference": -0.222, "mean_absolute_difference_as_percent_of_the_mean_size": 7.7, "mean_absolute_difference_in_changes_between_members_as_percent_of_their_mean_size": 10.7}, "RPBE against HSE06": {"on_each_member's_sign": {"agree": 6, "disagree": 0}, "on_each_pair's_order": {"agree": 15, "disagree": 0}, "mean_difference": 0.16, "mean_absolute_difference_as_percent_of_the_mean_size": 5.6, "mean_absolute_difference_in_changes_between_members_as_percent_of_their_mean_size": 6.9}}}]}